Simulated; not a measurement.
{"formula": "ZnBeTe2", "space_group": "Pmn2_1", "property": "band gap under pressure", "method": {"name": "r²SCAN+rVV10, from cells of slightly less and more volume with the shape and atoms relaxed, at 0 K", "program": "dft", "known_error": "In our tests of r²SCAN on nine mostly stiff crystals without moments, the gap's dE/d ln V was on average 1.0 eV from the measured one and its dE/dP 7 meV per GPa, though a soft crystal's error per GPa can be many times that."}, "notes": ["The slopes leave out spin–orbit coupling, which can change them.", "The remaining notes are on the crystal's structure and ground state.", "The gap in r²SCAN+rVV10 is typically 20 to 30% too narrow, by our tests.", "With spin–orbit coupling a gap in r²SCAN+rVV10 is usually too narrow, so it needn't be nearer the real one than the gap without."], "values": {"gap_slope_with_pressure_meV_per_GPa": -47.3, "gap_slope_with_log_volume_eV": 2.65, "least_direct_gap_slope_with_log_volume_eV": 2.65, "hydrostatic_bulk_modulus_GPa": 56.2}, "structure": {"cell": {"a": 4.134, "b": 8.298, "c": 5.859}, "sites": [["Zn", "2a", 0, 0.1342, 0], ["Be", "2a", 0, 0.6169, 0.0014], ["Te", "2a", 0, 0.3887, 0.2672], ["Te", "2a", 0, 0.8625, 0.229]], "relaxed_in": "r²SCAN+rVV10", "starting_structure": "a calculated one from the Alexandria database"}, "ground_state": {"method": "r²SCAN+rVV10", "program": "dft", "energy_above_hull_meV_per_atom": 13, "band_gap_eV": 2.2, "band_gap_with_spin_orbit_eV": 1.95, "magnetic_order": "none"}, "notes_on_the_results": {"notes": ["With 2% less and more volume (steps of 0.02 in ln V), and the shape and atoms relaxed, the pressure changes by +1.17 and −1.07 GPa, which is a bulk modulus of 56.2 GPa. Each 1% of volume changes a by 0.36%, b by 0.32% and c by 0.32%.", "The r²SCAN+rVV10 gap changes by −53 meV when squeezed and by +53 meV when stretched, so dE/d ln V is 2.65 eV and dE/dP is −47.3 meV per GPa.", "The gap stays direct, so the least direct gap has nearly the same slope."]}, "run_times": {"this_property": ["r²SCAN+rVV10 relaxation in a fixed cell, 6 runs (8 atoms, 210 k-points): from 8 s (1 step) to 20 s (4 steps) on 16 vCPUs, summing to 81 s.", "r²SCAN+rVV10 single point with band energies, 3 runs (8 atoms, 48 k-points, bands at 42 k-points): 17 to 18 s each on 4 vCPUs (Intel Xeon), summing to 53 s.", "Together these used 25 vCPU-minutes."]}}